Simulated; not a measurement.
{"material": "amorphous SiO₂/largely crystalline HfO₂ with an oxide layer of 50% Sn and 50% Te", "family": "dipole layers between amorphous silica and largely crystalline hafnia", "design": {"dopant": "Sn", "codopant": "Te", "share": 50}, "added_cations_1e14_per_cm2": {"Sn": 3.63, "Te": 3.63}, "method": "Learned potentials made this structure. NEP89 quenched the two films, and PET-MAD relaxed them, and then, with every mass set to 25 u, melted the middle of the stack at 5000 K, held it at 3200 K for 4.5 ps, cooled it to 1400 K in 9 ps and then to 100 K, and relaxed it. r²SCAN at 500 eV (PAW, Γ point, dipole correction) then relaxed it for up to 12 steps, towards 0.12 eV/Å. Atoms tagged 0 stayed where the potentials put them, and those tagged 2 moved as one body. The undoped stacks' and crystalline oxides' values were calculated beforehand in the DFT code, with the same PAW files. A threshold shift is the vacuum step of a blank, which is the same stack with a layer of HfO₂, less this stack's.", "check_against_measurements": "This method missed its check: for six elements, differences between mean shifts were 0.32 V off, where 0.25 was allowed and predicting no change gives 0.44. That supports a large change's direction, and not its size. The other quantities are unchecked. No measured shift was compared for Sn. No measured shift was compared for Te.", "limits": "There is no silicon channel, gate metal or fixed charge, and the layer was put at the interface by hand. The potentials have no explicit long-range electrostatics. PET-MAD's energies favour large dipoles more than r²SCAN's do, so it probably exaggerates differences between layers. The slab's free faces can set its gap. The melt's height is fixed by an assumed volume for each oxide, which the added thickness mostly repeats.", "note": "This is one small glass. Its step scatters from glass to glass by 0.6 to 1.2 V, depending on the layer, so only the mean of many is a prediction. A state's shares are as the DFT code divides it among the atoms, and another division would give other shares.", "zero_of_the_shifts": "The blank only adds HfO₂ to HfO₂, which should shift nothing, yet its vacuum step lies 0.26 ± 0.05 V from that of the stack with no layer, for an unknown cause. So the zero of these shifts is unsure by about that much, and those from the blank were mostly more negative than the measured ones.", "threshold_shift_of_all_cells_V": {"mean": -0.39, "standard_error": 0.078, "cells": 126, "mean_from_the_stack_with_no_layer": -0.134}, "r2SCAN": {"vacuum_step_hafnia_less_silica_eV": -0.639, "slab_gap_eV": 3.178, "highest_filled_state_shares": {"Si": 0.0, "O": 0.95, "Hf": 0.05, "Te": 0.0, "Sn": 0.0}, "lowest_empty_state_shares": {"Si": 0.0, "O": 0.53, "Hf": 0.13, "Te": 0.1, "Sn": 0.24}, "threshold_shift_V": -0.522, "largest_force_left_eV_per_angstrom": 0.101, "dopants": {"Sn": {"effective_coordination_number": 5.14, "oxygen_bond_angstrom": 2.047, "share_of_its_oxygens_on_Si": 0.15, "share_of_its_oxygens_on_Hf": 0.7}, "Te": {"effective_coordination_number": 3.14, "oxygen_bond_angstrom": 1.907, "share_of_its_oxygens_on_Si": 0.21, "share_of_its_oxygens_on_Hf": 0.71}}, "Si_O_Si_bridges": 45, "oxygens_on_one_Si": 6, "O_O_bonds": 0}, "structure_from_the_learned_potentials": {"cell_angstrom": [10.5, 10.5, 30.0], "elements": "Si Si O O Si O Si O Si Si O O O O O O Si O O Si O O Si O O O O O Si O O O O Si O O Si Si O O Si O Si Si O O Si Si O O O O O O Si O O O O O O O Si O O Si O Si Si O O Si O O O O O O Hf O Hf O O O Hf O O O O O O O Hf O O Hf O O O Hf O Hf Hf Hf Hf O Hf O Hf Hf O Hf O O O O O Hf O O Hf Hf O O Hf Hf O O O O O O O O O Hf Hf O O O Hf O Hf Hf Te O O O O Sn O Te O O O O Sn O Sn Te O Sn O O O O Te O", "tags": "010100001110000111011110010011111110011000011100010101100011100111101110222111122111211111221222111121221221211221212112212121111211122211211112111111111111111111111111", "positions_angstrom": [[4.026, 0.804, 6.137], [8.766, 4.424, 10.294], [7.85, 9.579, 5.291], [7.981, 5.814, 9.936], [6.425, 9.243, 6.049], [7.815, 1.216, 8.505], [9.622, 6.257, 5.967], [5.628, 2.714, 8.785], [5.022, 7.774, 11.016], [2.663, 2.465, 10.768], [1.047, 7.786, 10.926], [0.784, 2.546, 5.446], [5.471, 4.987, 5.498], [0.204, 5.222, 5.266], [9.85, 6.064, 7.585], [5.899, 7.599, 9.646], [6.862, 2.022, 9.528], [1.961, 9.931, 9.645], [6.724, 6.075, 7.559], [6.584, 6.2, 9.169], [10.045, 4.275, 9.34], [3.568, 3.72, 10.274], [0.54, 4.191, 12.348], [9.876, 7.841, 5.62], [8.093, 5.905, 5.457], [4.824, 9.365, 11.326], [2.8, 4.302, 5.386], [1.184, 4.244, 7.459], [7.287, 7.353, 13.014], [6.1, 0.961, 10.469], [1.651, 5.965, 9.314], [2.083, 1.934, 9.351], [7.574, 2.849, 13.194], [4.652, 3.969, 9.086], [5.537, 5.124, 9.731], [3.598, 0.368, 7.671], [8.024, 10.09, 8.415], [2.01, 6.506, 10.805], [6.7, 6.77, 17.008], [4.524, 2.376, 5.981], [1.084, 0.961, 5.75], [5.212, 10.276, 5.665], [9.383, 9.387, 5.861], [8.777, 9.736, 11.38], [9.53, 4.376, 11.715], [3.636, 1.328, 11.439], [1.238, 4.073, 5.847], [2.177, 0.593, 8.46], [4.113, 4.438, 7.638], [5.773, 0.801, 12.981], [6.049, 7.687, 5.65], [1.514, 5.469, 11.963], [2.629, 0.649, 5.269], [8.243, 9.474, 9.879], [7.339, 1.291, 13.161], [6.734, 9.429, 7.651], [9.28, 9.691, 7.466], [1.032, 0.646, 7.337], [7.756, 3.17, 10.217], [1.452, 2.931, 11.765], [3.562, 7.006, 10.957], [10.432, 10.447, 5.168], [4.257, 4.004, 6.081], [8.239, 0.622, 11.997], [6.673, 8.116, 14.367], [1.337, 9.368, 11.066], [10.369, 9.985, 11.336], [0.467, 5.274, 8.479], [5.019, 0.466, 11.561], [8.205, 8.536, 12.305], [2.238, 9.491, 12.44], [6.55, 6.152, 5.964], [5.528, 9.81, 24.02], [7.993, 8.39, 22.677], [2.978, 9.933, 24.133], [5.53, 8.238, 21.9], [1.416, 3.153, 20.358], [0.247, 1.199, 22.079], [2.605, 3.242, 18.433], [0.001, 9.961, 24.176], [9.829, 1.387, 23.823], [6.904, 10.429, 20.523], [0.204, 8.349, 22.11], [3.813, 8.839, 14.801], [9.596, 4.724, 23.69], [4.342, 9.956, 20.087], [1.448, 9.986, 20.424], [5.817, 2.805, 16.331], [0.689, 8.933, 14.695], [0.276, 4.763, 22.084], [3.089, 6.591, 24.061], [8.018, 4.538, 22.506], [5.487, 1.336, 19.987], [0.593, 3.05, 23.97], [8.462, 6.416, 24.151], [6.749, 9.995, 22.45], [0.856, 3.495, 17.214], [6.633, 3.062, 20.309], [6.734, 4.648, 18.37], [5.288, 4.695, 19.96], [5.557, 1.334, 22.214], [3.023, 6.502, 17.817], [4.232, 8.273, 23.571], [1.922, 3.046, 22.444], [5.318, 8.03, 16.086], [2.745, 8.3, 22.157], [1.634, 9.996, 22.527], [1.288, 6.571, 20.52], [4.284, 1.087, 23.824], [0.114, 8.15, 19.951], [1.792, 5.115, 18.654], [9.655, 8.066, 23.728], [0.402, 6.476, 24.032], [5.385, 4.993, 22.023], [2.823, 4.838, 22.216], [4.098, 2.96, 19.958], [5.81, 1.777, 24.832], [2.766, 10.028, 18.715], [9.58, 10.062, 19.645], [8.68, 2.996, 24.532], [6.958, 6.365, 22.634], [0.166, 4.882, 20.002], [8.068, 0.906, 23.102], [9.225, 4.817, 18.554], [4.352, 4.974, 23.725], [0.204, 1.33, 19.953], [4.187, 4.623, 17.986], [4.181, 6.548, 19.649], [3.053, 2.586, 16.428], [3.509, 3.051, 23.895], [1.939, 10.056, 16.886], [4.287, 8.442, 17.816], [9.405, 2.904, 20.304], [5.581, 6.803, 24.008], [2.762, 1.182, 22.302], [1.716, 6.5, 22.463], [8.075, 3.094, 18.848], [9.313, 6.623, 20.365], [6.041, 4.329, 24.512], [1.832, 7.093, 16.231], [0.667, 8.598, 16.772], [6.712, 6.333, 20.368], [8.004, 6.486, 18.716], [6.87, 2.844, 23.592], [8.232, 9.393, 15.202], [7.873, 0.67, 14.602], [4.372, 0.95, 18.098], [1.728, 8.169, 18.599], [8.334, 6.176, 13.275], [8.431, 4.35, 14.171], [1.8, 1.334, 18.734], [10.333, 2.272, 16.317], [6.988, 1.331, 18.428], [9.566, 1.732, 18.041], [7.101, 8.427, 18.97], [6.687, 4.962, 14.859], [7.993, 10.119, 18.438], [5.933, 7.064, 12.161], [5.754, 4.878, 16.552], [4.52, 1.47, 16.243], [9.315, 9.973, 16.741], [5.314, 8.169, 19.876], [0.019, 4.054, 13.89], [4.31, 6.281, 16.102], [9.678, 7.734, 18.081], [6.813, 9.568, 16.486], [2.259, 8.153, 13.971], [8.815, 3.388, 16.015]]}, "structure_after_r2SCAN": {"cell_angstrom": [10.5, 10.5, 30.0], "elements": "Si Si O O Si O Si O Si Si O O O O O O Si O O Si O O Si O O O O O Si O O O O Si O O Si Si O O Si O Si Si O O Si Si O O O O O O Si O O O O O O O Si O O Si O Si Si O O Si O O O O O O Hf O Hf O O O Hf O O O O O O O Hf O O Hf O O O Hf O Hf Hf Hf Hf O Hf O Hf Hf O Hf O O O O O Hf O O Hf Hf O O Hf Hf O O O O O O O O O Hf Hf O O O Hf O Hf Hf Te O O O O Sn O Te O O O O Sn O Sn Te O Sn O O O O Te O", "tags": "010100001110000111011110010011111110011000011100010101100011100111101110222111122111211111221222111121221221211221212112212121111211122211211112111111111111111111111111", "positions_angstrom": [[4.026, 0.804, 6.137], [8.774, 4.448, 10.288], [7.85, 9.579, 5.291], [7.992, 5.836, 9.924], [6.425, 9.243, 6.049], [7.815, 1.216, 8.505], [9.622, 6.257, 5.967], [5.628, 2.714, 8.785], [5.055, 7.843, 11.027], [2.674, 2.496, 10.768], [1.07, 7.852, 10.975], [0.784, 2.546, 5.446], [5.471, 4.987, 5.498], [0.204, 5.222, 5.266], [9.85, 6.064, 7.585], [5.906, 7.621, 9.646], [6.875, 2.037, 9.516], [1.993, 9.908, 9.597], [6.724, 6.075, 7.559], [6.588, 6.219, 9.169], [10.06, 4.272, 9.346], [3.554, 3.751, 10.241], [0.571, 4.255, 12.328], [9.876, 7.841, 5.62], [8.093, 5.905, 5.457], [4.846, 9.43, 11.349], [2.8, 4.302, 5.386], [1.184, 4.244, 7.459], [7.361, 7.589, 13.027], [6.117, 0.965, 10.439], [1.624, 6.023, 9.316], [2.081, 1.918, 9.375], [7.533, 3.094, 13.157], [4.665, 3.981, 9.083], [5.545, 5.138, 9.73], [3.598, 0.368, 7.671], [8.024, 10.09, 8.415], [2.03, 6.575, 10.801], [6.837, 7.301, 16.897], [4.524, 2.376, 5.981], [1.084, 0.961, 5.75], [5.212, 10.276, 5.665], [9.383, 9.387, 5.861], [8.825, 9.924, 11.344], [9.542, 4.428, 11.712], [3.683, 1.407, 11.459], [1.238, 4.073, 5.847], [2.177, 0.593, 8.46], [4.113, 4.438, 7.638], [5.87, 0.94, 12.939], [6.049, 7.687, 5.65], [1.546, 5.516, 11.94], [2.629, 0.649, 5.269], [8.252, 9.52, 9.888], [7.416, 1.515, 13.058], [6.734, 9.429, 7.651], [9.28, 9.691, 7.466], [1.032, 0.646, 7.337], [7.763, 3.198, 10.196], [1.468, 2.978, 11.767], [3.59, 7.072, 10.962], [10.432, 10.447, 5.168], [4.257, 4.004, 6.081], [8.32, 0.87, 11.876], [6.742, 8.434, 14.314], [1.363, 9.44, 11.042], [10.415, 10.12, 11.25], [0.467, 5.274, 8.479], [5.056, 0.53, 11.569], [8.263, 8.795, 12.342], [2.266, 9.66, 12.38], [6.55, 6.152, 5.964], [5.74, 10.394, 23.906], [8.206, 8.975, 22.563], [3.191, 10.518, 24.019], [5.735, 8.822, 21.78], [1.608, 3.741, 20.23], [0.458, 1.795, 21.963], [2.77, 3.816, 18.299], [0.214, 10.546, 24.062], [10.042, 1.971, 23.709], [7.118, 11.004, 20.394], [0.419, 8.918, 22.0], [3.864, 9.256, 14.692], [9.809, 5.309, 23.576], [4.537, 10.52, 19.984], [1.651, 10.557, 20.314], [6.029, 3.361, 16.382], [0.775, 9.346, 14.622], [0.494, 5.346, 21.976], [3.302, 7.175, 23.947], [8.23, 5.123, 22.392], [5.685, 1.915, 19.87], [0.806, 3.634, 23.856], [8.675, 7.001, 24.037], [6.962, 10.579, 22.336], [1.043, 4.024, 17.021], [6.833, 3.623, 20.178], [6.92, 5.216, 18.271], [5.48, 5.241, 19.87], [5.77, 1.919, 22.1], [3.174, 7.065, 17.75], [4.445, 8.858, 23.457], [2.135, 3.63, 22.33], [5.394, 8.556, 15.957], [2.958, 8.884, 22.043], [1.847, 10.581, 22.413], [1.489, 7.144, 20.397], [4.497, 1.671, 23.71], [0.296, 8.717, 19.866], [1.919, 5.674, 18.515], [9.867, 8.65, 23.614], [0.615, 7.061, 23.918], [5.611, 5.537, 21.915], [3.036, 5.423, 22.102], [4.29, 3.505, 19.824], [6.023, 2.362, 24.718], [2.952, 10.581, 18.596], [9.782, 10.629, 19.553], [8.893, 3.581, 24.418], [7.171, 6.95, 22.52], [0.341, 5.46, 19.901], [8.281, 1.491, 22.988], [9.415, 5.395, 18.439], [4.565, 5.558, 23.611], [0.418, 1.907, 19.838], [4.348, 5.2, 17.919], [4.358, 7.112, 19.562], [3.295, 3.147, 16.323], [3.722, 3.635, 23.78], [2.018, 10.655, 16.803], [4.413, 8.988, 17.723], [9.592, 3.47, 20.172], [5.794, 7.387, 23.894], [2.975, 1.766, 22.188], [1.929, 7.085, 22.349], [8.283, 3.658, 18.704], [9.488, 7.197, 20.277], [6.254, 4.914, 24.398], [1.97, 7.651, 16.141], [0.782, 9.174, 16.689], [6.889, 6.904, 20.257], [8.176, 7.047, 18.613], [7.083, 3.428, 23.478], [8.321, 9.738, 15.217], [8.052, 0.95, 14.469], [4.592, 1.445, 17.946], [1.887, 8.739, 18.487], [8.476, 6.445, 13.23], [8.437, 4.613, 14.092], [2.045, 1.912, 18.655], [10.509, 2.779, 16.185], [7.196, 1.893, 18.31], [9.808, 2.28, 17.94], [7.27, 8.977, 18.865], [6.729, 5.38, 14.734], [8.16, 10.68, 18.408], [6.022, 7.208, 12.174], [5.9, 5.432, 16.484], [4.754, 2.045, 16.138], [9.39, 10.491, 16.671], [5.485, 8.733, 19.773], [0.045, 4.176, 13.874], [4.424, 6.797, 16.024], [9.835, 8.289, 17.993], [6.865, 10.064, 16.39], [2.315, 8.438, 13.997], [8.924, 3.831, 15.973]]}, "run_times": ["melt and quench of 2 cells with the learned potential PET-MAD, 64 runs (168 atoms): 2,907 to 5,144 s each on 4 vCPUs (AMD EPYC).", "r²SCAN relaxation, 128 runs (168 atoms): 144 to 926 s each on 16 vCPUs (AMD EPYC, Intel Xeon).", "HSE06 single point, 4 runs (168 atoms): 432 to 620 s each on 16 vCPUs (AMD EPYC)."]}